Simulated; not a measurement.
{"formula": "Mg2In7", "space_group": "P-31m", "property": "Bader charges", "method": {"name": "r²SCAN, with Bader's analysis of the density", "program": "our DFT code", "known_error": "In our tests on over 100 crystals, our DFT code's and VASP's mean charges of an element differed by 0.01 e in the median, and by about 0.3 e at most, in perchlorates, where our DFT code's match a calculation with all the electrons."}, "notes": ["A Bader charge is not an oxidation state: in a salt it's usually smaller, and in an alloy it also counts how the atoms share the space.", "Our own script averages the atoms' charges, and gives any maximum of the density on a bond between two like atoms of a non-metal or metalloid to those atoms.", "Electrons between the atoms, as in an electride, count as an atom's unless the density has a maximum there."], "values": {"mean_charges_e": {"Mg": 1.38, "In": -0.39}, "mean_basin_volumes_Å3": {"Mg": 9.2, "In": 29.4}}, "structure": {"cell": {"a": 5.939, "c": 7.353}, "sites": [["Mg", "2c", "1/3", "2/3", 0], ["In", "1a", 0, 0, 0], ["In", "6k", 0.3401, 0, 0.3308]], "relaxed_in": "r²SCAN", "starting_structure": "a calculated one from the Alexandria database"}, "ground_state": {"method": "r²SCAN", "program": "our DFT code", "energy_above_hull_meV_per_atom": 33, "magnetic_order": "none"}, "run_times": {"this_property": ["Our DFT code, r²SCAN single point with Bader charges (9 atoms, 567 k-points): 30 s on 4 vCPUs (AMD EPYC)."]}}